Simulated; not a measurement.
{"formula": "Sc3TiFe8", "space_group": "R3m", "property": "magnetocrystalline anisotropy and orbital moments", "method": {"name": "r²SCAN with spin–orbit coupling, in the projected form, by second variation, summed by tetrahedra, without the spins' canting", "program": "dft", "known_error": "On 20 ferromagnetic metals in our tests, given their measured structures and orders, it had the measured easy direction for 16 and the anisotropy constant within a factor of two for 10, but another order can reverse its sign. r²SCAN has no unique form for spins that can tilt. On 60 random magnets with small cells, in the DFT code but with smearing, older PAW data and coarser k-meshes, the spin–orbit part in its multicollinear form, which we trust less, differed from the projected form's by a median of 21%, and had the other sign for 6."}, "notes": ["In the calculated order, spins are parallel out to 2.49 Å, and opposed in all of the Fe4–Ti pairs at 2.87 Å and in all of the Fe3–Ti pairs at 2.89 Å. An element's sites are numbered as they come in the structure. The real crystal's pattern can be another.", "The anisotropy is for 0 K, and includes the dipolar energy. We haven't tested the orbital moments against measurements.", "The remaining notes are on the crystal's structure and ground state.", "r²SCAN can give a metal moments that are too large, or that the real one lacks, and can choose the wrong order."], "caution": "Some of these results are doubtful; see the notes after them.", "values": {"anisotropy_constant_MJ_per_m3": -0.0056, "anisotropy_energy_meV_per_magnetic_atom": -0.0007, "easy_plane_at_right_angles_to": "c", "direction_is_clear_of_the_k_point_error": false, "spin_magnetisation_T": 0.92, "orbital_moments_μB": {"spins along c": {"Sc1": -0.002, "Sc2": -0.004, "Sc3": -0.002, "Ti": -0.02, "Fe1": 0.033, "Fe2": 0.034, "Fe3": 0.042, "Fe4": 0.042}, "spins along a": {"Sc1": -0.001, "Sc2": -0.004, "Sc3": -0.004, "Ti": -0.02, "Fe1": 0.043, "Fe2": 0.043, "Fe3": 0.039, "Fe4": 0.039}}}, "structure": {"cell": {"a": 4.947, "c": 24.233}, "sites": [["Sc", "3a", 0, 0, 0], ["Sc", "3a", 0, 0, 0.1255], ["Sc", "3a", 0, 0, 0.5013], ["Ti", "3a", 0, 0, 0.6258], ["Fe", "3a", 0, 0, 0.313], ["Fe", "3a", 0, 0, 0.8131], ["Fe", "9b", 0.1662, 0.8338, 0.8973], ["Fe", "9b", 0.1669, 0.8331, 0.3954]], "relaxed_in": "r²SCAN", "starting_structure": "a calculated one from the Alexandria database"}, "ground_state": {"method": "r²SCAN", "program": "dft", "energy_above_hull_meV_per_atom": 0, "magnetic_order": "ferrimagnetic"}, "notes_on_the_results": {"notes": ["Spin–orbit coupling is added to the collinear state by second variation. In r²SCAN the spin moments within atomic spheres are Sc1 −0.63, Sc2 −0.71, Sc3 −0.70, Ti −1.49, Fe1 2.52, Fe2 2.51, Fe3 2.53, Fe4 2.51 μB. The magnetic atoms are taken to be those of Ti, Fe1, Fe2, Fe3 and Fe4.", "The spins come out lying in the plane at right angles to c. Along c they cost 0.0007 meV per magnetic atom more, so K = −0.0056 MJ/m³, to within about 0.0092 from the k-points and how they are summed. K is too near its error, so which direction is easier isn't settled.", "In meV per magnetic atom, the energy along a less that along c is made of −0.0008 from spin–orbit coupling in second variation with smearing, +0.0001 from removing the smearing and +0.0001 from the dipolar fields between the atoms (without a sample's shape). Half the change in each element's spin–orbit energy is Sc +0.0001, Ti +0.0000, Fe −0.0009. That splits what two elements cause together equally between them, and would add up to the first part if second order were exact.", "Orbital moments are means over a site's atoms, projected on orthogonalised (Löwdin) atomic orbitals, in second variation, and positive where parallel to the atom's spin.", "The anisotropy field 2|K|/M would be 0.0153 T, but no field, magnetic hardness or energy product is given as a value, since K's sign isn't settled.", "The dipolar part is summed over the spin density of the run without spin–orbit coupling. It leaves out each atom's field on itself, taking an atom to be all the points that lie nearest to it.", "In its projected form, r²SCAN sees the spin density only along the direction that is being tested, so a tilt of the spins away from that direction has no exchange field. Symmetry lets the spins cant when they lie along some of these directions. The projected form leaves out the energy of that canting, which can exceed the whole anisotropy, and reverse its sign.", "The finest k-mesh has 2,048 points. The directions' energies are summed on it by tetrahedra, which have no smearing but converge more slowly with the k-mesh. The density, the spin and orbital moments and the elements' shares have a Gaussian smearing of 0.1 eV. The PAW data and the cutoff, of 561 eV, are the defaults of the DFT code."]}, "run_times": {"this_property": ["r²SCAN single point (12 atoms, 256 k-points, spin-polarised): 28 s on 4 vCPUs (Intel Xeon).", "NumPy and SciPy, dipolar sum over the spin density: 5 s on 4 vCPUs (Intel Xeon).", "r²SCAN single point with force-theorem magnetic anisotropy, continued from the converged state (12 atoms, 256 k-points, 2,048-point k-mesh for the non-self-consistent bands, spin-polarised): 5.9 min on 4 vCPUs (Intel Xeon).", "Together these used 26 vCPU-minutes."]}}